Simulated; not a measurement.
{"formula": "Ba2Ca2Cu3HgO8", "space_group": "P4/mmm", "property": "shifts of the vibrations at Γ with pressure", "method": {"name": "harmonic modes at Γ, from force constants by displacements in r²SCAN, in cells with 1% less and more volume, with the shape and atoms relaxed, in the same magnetic order", "program": "The DFT code, with our own scripts for the modes and their slopes", "known_error": "We haven't tested a magnet's slopes against measurement, but in 14 insulators without moments, half of 62 measured slopes, all under 10 cm⁻¹ per GPa, were met within 0.4."}, "notes": ["A Grüneisen parameter is −d ln ν/d ln V, and a slope is that times the frequency over the bulk modulus, both at zero pressure and 0 K.", "Under 50 cm⁻¹ neither a Grüneisen parameter nor a slope counts as a value, since a small error in the forces can change them much.", "In our tests, two codes' Grüneisen parameters differed by up to 0.15 for lines above 170 cm⁻¹, and mostly by up to 0.4 for those from 90 to 150, and none under 90 was compared. For a line near 90 cm⁻¹ that pressure softens fast, they were −5.9 and −4.4.", "Polar modes are taken at their transverse frequencies.", "The values leave out spin–orbit coupling.", "The remaining notes are on the crystal's structure and ground state.", "r²SCAN binds monovalent Cu in oxides too weakly against divalent Cu and the metal, by about 0.1 eV for each Cu atom in our test against measurement. So it makes Cu₂O unstable against CuO and Cu, though the real one is stable.", "r²SCAN can choose the wrong magnetic order, or give one to a crystal that really has none."], "caution": "Some of these results are doubtful; see the notes after them.", "values": {"highest_mode_slope_cm-1_per_GPa": 5.0, "highest_mode_gruneisen_parameter": 0.71, "least_gruneisen_parameter_of_modes_from_50_cm-1": 0.4, "modes": [{"frequency_cm-1": 36, "symmetry": "Eg", "allowed_in": "Raman", "gruneisen_parameter": null, "slope_cm-1_per_GPa": null, "kinetic_energy_and_motion": "Ba 63%, Cu 17%, O 16%"}, {"frequency_cm-1": 51, "symmetry": "Eu", "allowed_in": "infrared", "gruneisen_parameter": 2.4, "slope_cm-1_per_GPa": 1.3, "kinetic_energy_and_motion": "Hg 62%, Cu 17%"}, {"frequency_cm-1": 80, "symmetry": "A2u", "allowed_in": "infrared", "gruneisen_parameter": 0.7, "slope_cm-1_per_GPa": 0.6, "kinetic_energy_and_motion": "Hg 59%, Cu 20%"}, {"frequency_cm-1": 80, "symmetry": "Eu", "allowed_in": "infrared", "gruneisen_parameter": 1.9, "slope_cm-1_per_GPa": 1.7, "kinetic_energy_and_motion": "Ba 51%, Cu 21%"}, {"frequency_cm-1": 90, "symmetry": "A1g", "allowed_in": "Raman", "gruneisen_parameter": 0.8, "slope_cm-1_per_GPa": 0.8, "kinetic_energy_and_motion": "Cu 45%, Ba 43%"}, {"frequency_cm-1": 110, "symmetry": "Eg", "allowed_in": "Raman", "gruneisen_parameter": 1.3, "slope_cm-1_per_GPa": 1.5, "kinetic_energy_and_motion": "Cu 37%, Ba 23%, O 20%"}, {"frequency_cm-1": 116, "symmetry": "A2u", "allowed_in": "infrared", "gruneisen_parameter": 0.7, "slope_cm-1_per_GPa": 0.9, "kinetic_energy_and_motion": "Cu 85%"}, {"frequency_cm-1": 132, "symmetry": "Eu", "allowed_in": "infrared", "gruneisen_parameter": 1.3, "slope_cm-1_per_GPa": 1.9, "kinetic_energy_and_motion": "Cu 61%, O 23%, Ba 15%"}, {"frequency_cm-1": 147, "symmetry": "A2u", "allowed_in": "infrared", "gruneisen_parameter": 1.0, "slope_cm-1_per_GPa": 1.6, "kinetic_energy_and_motion": "Cu 51%, Ba 44%"}, {"frequency_cm-1": 152, "symmetry": "Eg", "allowed_in": "Raman", "gruneisen_parameter": 4.1, "slope_cm-1_per_GPa": 6.9, "kinetic_energy_and_motion": "O 87%"}, {"frequency_cm-1": 155, "symmetry": "A1g", "allowed_in": "Raman", "gruneisen_parameter": 0.4, "slope_cm-1_per_GPa": 0.6, "kinetic_energy_and_motion": "Cu 51%, Ba 49%"}, {"frequency_cm-1": 169, "symmetry": "B2u", "allowed_in": "neither Raman nor infrared", "gruneisen_parameter": 2.5, "slope_cm-1_per_GPa": 4.6, "kinetic_energy_and_motion": "O 100%"}, {"frequency_cm-1": 199, "symmetry": "Eg", "allowed_in": "Raman", "gruneisen_parameter": 1.54, "slope_cm-1_per_GPa": 3.3, "kinetic_energy_and_motion": "Ca 76%, Cu 18%"}, {"frequency_cm-1": 218, "symmetry": "Eu", "allowed_in": "infrared", "gruneisen_parameter": 1.49, "slope_cm-1_per_GPa": 3.5, "kinetic_energy_and_motion": "Ca 72%, Cu 23%"}, {"frequency_cm-1": 221, "symmetry": "A2u", "allowed_in": "infrared", "gruneisen_parameter": 0.51, "slope_cm-1_per_GPa": 1.2, "kinetic_energy_and_motion": "Ca 54%, O 17%, Cu 17%"}, {"frequency_cm-1": 227, "symmetry": "Eu", "allowed_in": "infrared", "gruneisen_parameter": 1.78, "slope_cm-1_per_GPa": 4.4, "kinetic_energy_and_motion": "O 93%"}, {"frequency_cm-1": 241, "symmetry": "B1g", "allowed_in": "Raman", "gruneisen_parameter": 1.72, "slope_cm-1_per_GPa": 4.5, "kinetic_energy_and_motion": "O 100%"}, {"frequency_cm-1": 291, "symmetry": "B2u", "allowed_in": "neither Raman nor infrared", "gruneisen_parameter": 1.47, "slope_cm-1_per_GPa": 4.7, "kinetic_energy_and_motion": "O 100%"}, {"frequency_cm-1": 298, "symmetry": "A1g", "allowed_in": "Raman", "gruneisen_parameter": 0.93, "slope_cm-1_per_GPa": 3.0, "kinetic_energy_and_motion": "Ca 77%"}, {"frequency_cm-1": 318, "symmetry": "A2u", "allowed_in": "infrared", "gruneisen_parameter": 1.19, "slope_cm-1_per_GPa": 4.1, "kinetic_energy_and_motion": "O 70%, Ca 24%"}, {"frequency_cm-1": 334, "symmetry": "Eu", "allowed_in": "infrared", "gruneisen_parameter": 1.27, "slope_cm-1_per_GPa": 4.6, "kinetic_energy_and_motion": "O 84%, Cu 15%"}, {"frequency_cm-1": 340, "symmetry": "Eg", "allowed_in": "Raman", "gruneisen_parameter": 1.17, "slope_cm-1_per_GPa": 4.3, "kinetic_energy_and_motion": "O 85%"}, {"frequency_cm-1": 344, "symmetry": "Eu", "allowed_in": "infrared", "gruneisen_parameter": 1.24, "slope_cm-1_per_GPa": 4.6, "kinetic_energy_and_motion": "O 85%"}, {"frequency_cm-1": 403, "symmetry": "A2u", "allowed_in": "infrared", "gruneisen_parameter": 0.87, "slope_cm-1_per_GPa": 3.8, "kinetic_energy_and_motion": "O 93%"}, {"frequency_cm-1": 423, "symmetry": "A1g", "allowed_in": "Raman", "gruneisen_parameter": 0.88, "slope_cm-1_per_GPa": 4.0, "kinetic_energy_and_motion": "O 76%, Ca 20%"}, {"frequency_cm-1": 575, "symmetry": "Eu", "allowed_in": "infrared", "gruneisen_parameter": 1.55, "slope_cm-1_per_GPa": 9.7, "kinetic_energy_and_motion": "O 87%; stretches Cu–O"}, {"frequency_cm-1": 577, "symmetry": "Eg", "allowed_in": "Raman", "gruneisen_parameter": 1.55, "slope_cm-1_per_GPa": 9.8, "kinetic_energy_and_motion": "O 87%; stretches Cu–O"}, {"frequency_cm-1": 581, "symmetry": "Eu", "allowed_in": "infrared", "gruneisen_parameter": 1.52, "slope_cm-1_per_GPa": 9.7, "kinetic_energy_and_motion": "O 87%; stretches Cu–O"}, {"frequency_cm-1": 590, "symmetry": "A1g", "allowed_in": "Raman", "gruneisen_parameter": 0.55, "slope_cm-1_per_GPa": 3.5, "kinetic_energy_and_motion": "O 100%; stretches Hg–O"}, {"frequency_cm-1": 644, "symmetry": "A2u", "allowed_in": "infrared", "gruneisen_parameter": 0.71, "slope_cm-1_per_GPa": 5.0, "kinetic_energy_and_motion": "O 87%; stretches Hg–O"}], "bulk_modulus_GPa": 92, "percent_change_of_axes_for_1_percent_of_volume": {"a": 0.23, "c": 0.54}}, "measured": ["Measured on HgBa2Ca2Cu3O8 (Hg-1223, P4/mmm): bulk modulus 92.6 GPa (optimally doped)."], "structure": {"cell": {"a": 3.855, "c": 15.995}, "sites": [["Ba", "2g", 0, 0, 0.3158], ["Ca", "2g", 0, 0, 0.0988], ["Cu", "1c", 0.5, 0.5, 0], ["Cu", "2h", 0.5, 0.5, 0.1925], ["Hg", "1d", 0.5, 0.5, 0.5], ["O", "2f", 0, 0.5, 0], ["O", "2h", 0.5, 0.5, 0.3765], ["O", "4i", 0, 0.5, 0.1959]], "relaxed_in": "r²SCAN", "starting_structure": "a calculated one from the Materials Project"}, "ground_state": {"method": "r²SCAN", "program": "dft", "energy_above_hull_meV_per_atom": 2, "magnetic_order": "antiferromagnetic"}, "notes_on_the_results": {"notes": ["Those differ slightly, which adds to the error of any difference between the runs, and can by itself fail a check.", "In its harmonic spectrum, by frozen waves, a mode at Γ or on the zone's boundary is too soft, beside the calculation's noise, to be sure of its frequency or that it's real.", "The remaining notes are on the crystal's structure and ground state.", "Without a U, the gap in r²SCAN of a compound with moments on an open d shell can be several times too narrow."]}, "run_times": {"this_property": ["r²SCAN relaxation in a fixed cell, 5 runs (32 atoms, 100 k-points, spin-polarised): from 27 s (1 step) to 66 s (5 steps) on 16 vCPUs (AMD EPYC), summing to 3.4 min.", "r²SCAN finite-difference Γ-point phonons with their ground state, 2 runs (32 atoms, spin-polarised): 9.4 min (50 k-points) and 32 min (196 k-points) on 16 vCPUs (Intel Xeon).", "r²SCAN finite-difference Γ-point phonons with their ground state, 2 runs (32 atoms, 196 k-points, spin-polarised): 90 min to 1.8 h each on 16 vCPUs (Intel Xeon).", "Together these used 64 vCPU-hours."]}}